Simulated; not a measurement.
{"formula": "Sr2YMn3O8", "space_group": "P4/mmm", "property": "band gap", "method": {"name": "HSE06, without phonons or spin–orbit coupling", "program": "dft", "known_error": "In our tests HSE06 left no gap in two magnets that are measured to have one of about 1 eV or more."}, "notes": ["The calculation keeps the crystal's symmetry, so it could miss a gap that needs orbitals or charges to order, or atoms to pair.", "The remaining notes are on the crystal's structure and ground state.", "r²SCAN+U can choose the wrong magnetic order, or give one to a crystal that really has none."], "caution": "The crystal's structure or ground state is in some doubt; see the notes after the results.", "structure": {"cell": {"a": 3.859, "c": 11.488}, "sites": [["Sr", "2g", 0, 0, 0.3439], ["Y", "1a", 0, 0, 0], ["Mn", "1d", 0.5, 0.5, 0.5], ["Mn", "2h", 0.5, 0.5, 0.158], ["O", "2e", 0, 0.5, 0.5], ["O", "2h", 0.5, 0.5, 0.3298], ["O", "4i", 0, 0.5, 0.1223]], "relaxed_in": "r²SCAN+U (U = 1.7 eV on Mn)", "starting_structure": "a guess, made by putting other elements into a known structure and scaling its cell"}, "values": {"band_gap_eV": 0.0, "sizes_of_the_largest_moments_within_atomic_spheres_μB": {"Mn": 3.55}}, "ground_state": {"method": "r²SCAN+U", "program": "dft", "energy_above_hull_meV_per_atom": 16, "band_gap_eV": 0.0, "magnetic_order": "antiferromagnetic", "kind_of_order_is_decided_in_this_method": false}, "notes_on_the_results": {"notes": ["The remaining notes are on the crystal's structure and ground state.", "The Mn ions lie on a symmetry axis and, by a rough count from the net moment, may have their d level partly filled, and no run started from a Jahn–Teller distortion that alternates from ion to ion. So r²SCAN+U could have missed a gap that needs such a distortion, or an order of the orbitals or charges.", "The crystal comes out as a metal with its U, which suits insulators: a U favours moments, and an order of charges or orbitals that would open a gap can be missed."]}, "run_times": {"this_property": ["HSE06 single point with band energies (28 atoms, 50 k-points, bands at 7 k-points, spin-polarised): 18 min on 16 vCPUs (AMD EPYC).", "HSE06 single point with band energies (28 atoms, 50 k-points, bands at 7 k-points, spin-polarised): 11 min on 32 vCPUs (AMD EPYC).", "PBEsol+U single point, 6 runs (28 atoms, 16 k-points, spin-polarised): 17 to 29 s each on 4 vCPUs (AMD EPYC), summing to 2.3 min.", "PBEsol+U search for the lowest filling of the orbitals (28 atoms, 16 k-points, spin-polarised, light settings): 44 s on 4 vCPUs (AMD EPYC).", "Together these used 11 vCPU-hours."]}}